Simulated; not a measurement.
{"material": "amorphous SiO₂/largely crystalline HfO₂ with an oxide layer of 50% Al and 50% Ca", "family": "dipole layers between amorphous silica and largely crystalline hafnia", "design": {"dopant": "Ca", "codopant": "Al", "share": 50}, "added_cations_1e14_per_cm2": {"Al": 3.63, "Ca": 3.63}, "method": "Learned potentials made this structure. NEP89 quenched the two films, and PET-MAD relaxed them, and then, with every mass set to 25 u, melted the middle of the stack at 5000 K, held it at 3200 K for 4.5 ps, cooled it to 1400 K in 9 ps and then to 100 K, and relaxed it. r²SCAN at 500 eV (PAW, Γ point, dipole correction) then relaxed it for up to 12 steps, towards 0.12 eV/Å. Atoms tagged 0 stayed where the potentials put them, and those tagged 2 moved as one body. The undoped stacks' and crystalline oxides' values were calculated beforehand in the DFT code, with the same PAW files. A threshold shift is the vacuum step of a blank, which is the same stack with a layer of HfO₂, less this stack's.", "check_against_measurements": "This method missed its check: for six elements, differences between mean shifts were 0.32 V off, where 0.25 was allowed and predicting no change gives 0.44. That supports a large change's direction, and not its size. The other quantities are unchecked. Measured with Al alone, in other stacks: +40 mV for each 10¹⁴/cm² (Suarez-Segovia et al., IEEE Electron Device Letters), and +0.12 V for 0.56 nm of its oxide (Zheng et al., IEEE Transactions on Electron Devices, 2022). No measured shift was compared for Ca.", "limits": "There is no silicon channel, gate metal or fixed charge, and the layer was put at the interface by hand. The potentials have no explicit long-range electrostatics. PET-MAD's energies favour large dipoles more than r²SCAN's do, so it probably exaggerates differences between layers. The slab's free faces can set its gap. The melt's height is fixed by an assumed volume for each oxide, which the added thickness mostly repeats.", "note": "This is one small glass. Its step scatters from glass to glass by 0.6 to 1.2 V, depending on the layer, so only the mean of many is a prediction. A state's shares are as the DFT code divides it among the atoms, and another division would give other shares.", "zero_of_the_shifts": "The blank only adds HfO₂ to HfO₂, which should shift nothing, yet its vacuum step lies 0.26 ± 0.05 V from that of the stack with no layer, for an unknown cause. So the zero of these shifts is unsure by about that much, and those from the blank were mostly more negative than the measured ones.", "threshold_shift_of_all_cells_V": {"mean": -0.407, "standard_error": 0.08, "cells": 128, "mean_from_the_stack_with_no_layer": -0.143}, "r2SCAN": {"vacuum_step_hafnia_less_silica_eV": -1.376, "slab_gap_eV": 3.983, "highest_filled_state_shares": {"O": 0.94, "Si": 0.02, "Hf": 0.0, "Al": 0.01, "Ca": 0.01}, "lowest_empty_state_shares": {"O": 0.38, "Si": 0.0, "Hf": 0.62, "Al": 0.0, "Ca": 0.0}, "threshold_shift_V": 0.285, "largest_force_left_eV_per_angstrom": 0.113, "dopants": {"Al": {"effective_coordination_number": 4.05, "oxygen_bond_angstrom": 1.778, "share_of_its_oxygens_on_Si": 0.33, "share_of_its_oxygens_on_Hf": 0.6}, "Ca": {"effective_coordination_number": 3.81, "oxygen_bond_angstrom": 2.298, "share_of_its_oxygens_on_Si": 0.43, "share_of_its_oxygens_on_Hf": 0.57}}, "Si_O_Si_bridges": 44, "oxygens_on_one_Si": 8, "O_O_bonds": 0}, "structure_from_the_learned_potentials": {"cell_angstrom": [10.5, 10.5, 29.0], "elements": "O O O Si O O Si Si O O O O O O Si O O Si Si O O O Si O O Si Si Si Si O O O Si Si O O O O O O O O O Si O Si O O O O O O Si Si Si O Si O Si O Si O O Si O Si Si O O O O O O O Hf Hf O O O Hf O O O Hf O Hf Hf O O O O Hf O Hf O O Hf O Hf O Hf O O Hf O Hf O O O O O O Hf O O O O Hf Hf Hf O O O O O Hf O Hf O O O Hf Hf Hf O O Hf O Hf O O O O O Al O Ca O O O O Ca O Al Al O Ca Al O O O Ca", "tags": "010101000100110001111001111100000010100001110011001100111000000011110011212111122111122221111111211112222122122221112211222111121211211221221121111111111111111111", "positions_angstrom": [[1.491, 1.993, 8.973], [1.83, 3.78, 10.603], [9.067, 2.102, 5.468], [4.139, 9.384, 13.232], [9.126, 8.83, 7.625], [3.887, 5.736, 11.608], [10.117, 4.784, 8.349], [3.852, 3.66, 6.636], [1.049, 8.034, 7.692], [5.811, 8.348, 9.805], [8.272, 7.332, 5.625], [5.706, 0.946, 8.194], [6.92, 2.397, 9.617], [0.158, 10.204, 9.176], [5.2, 6.271, 7.251], [8.322, 10.027, 5.43], [3.523, 3.583, 8.197], [0.677, 1.013, 9.972], [5.174, 5.128, 12.416], [10.246, 4.044, 12.414], [7.46, 10.271, 12.935], [2.605, 4.09, 5.724], [10.39, 8.672, 8.628], [1.59, 0.579, 11.232], [9.38, 6.843, 12.207], [5.72, 2.733, 10.685], [6.434, 0.141, 11.746], [0.215, 3.637, 10.949], [1.323, 4.971, 6.099], [8.034, 4.657, 5.821], [4.728, 7.453, 6.245], [4.507, 6.543, 8.698], [7.152, 0.854, 8.946], [3.943, 8.838, 6.541], [3.17, 8.028, 10.454], [4.949, 4.838, 6.547], [9.99, 4.721, 9.931], [9.481, 3.463, 7.645], [6.614, 1.457, 5.749], [8.233, 0.871, 7.727], [0.058, 4.29, 5.359], [7.254, 10.44, 10.286], [0.399, 0.802, 13.709], [4.334, 8.051, 9.32], [1.112, 4.947, 7.727], [1.286, 8.006, 6.079], [6.073, 1.718, 11.915], [4.128, 2.472, 10.31], [4.82, 10.1, 6.114], [6.773, 6.34, 7.512], [10.127, 2.117, 10.617], [10.106, 7.832, 9.995], [9.26, 3.594, 6.028], [5.319, 1.043, 6.604], [2.771, 2.96, 9.51], [3.53, 7.866, 13.051], [1.283, 10.429, 12.699], [9.29, 6.03, 7.71], [9.034, 8.709, 6.001], [0.013, 8.662, 5.351], [8.076, 6.075, 6.628], [2.578, 8.879, 5.691], [1.52, 6.485, 5.602], [8.101, 0.973, 6.104], [5.137, 9.461, 14.468], [3.009, 7.064, 11.736], [0.119, 7.665, 11.569], [1.415, 6.701, 11.762], [3.565, 8.89, 8.12], [4.25, 2.17, 6.208], [5.026, 9.841, 11.917], [5.928, 4.247, 11.229], [6.921, 5.363, 22.942], [7.554, 4.145, 19.85], [4.209, 5.6, 23.042], [4.742, 8.985, 19.368], [7.408, 0.334, 15.605], [4.993, 3.456, 19.494], [7.963, 5.046, 17.392], [4.325, 1.698, 23.082], [8.233, 0.249, 23.084], [0.401, 8.67, 17.703], [2.389, 3.318, 17.023], [9.435, 8.773, 19.268], [4.733, 4.417, 13.752], [6.99, 7.291, 22.256], [1.427, 3.556, 21.473], [5.287, 7.313, 23.475], [0.006, 3.481, 23.062], [0.112, 7.126, 19.833], [8.254, 7.244, 18.545], [9.565, 4.838, 15.951], [2.956, 0.765, 16.925], [1.647, 10.308, 18.092], [8.34, 1.315, 20.716], [0.293, 1.124, 17.445], [9.583, 9.071, 22.877], [3.384, 9.412, 20.925], [4.069, 5.353, 19.282], [5.33, 5.103, 17.611], [9.614, 1.579, 19.008], [8.049, 8.049, 23.649], [8.336, 6.173, 21.111], [9.199, 5.1, 22.636], [5.716, 1.947, 21.649], [3.579, 2.17, 18.225], [2.739, 2.107, 22.0], [4.919, 5.387, 21.227], [0.326, 10.262, 19.786], [2.355, 5.013, 22.479], [3.004, 10.49, 23.241], [8.508, 9.004, 21.167], [6.411, 3.869, 21.494], [5.432, 2.017, 17.353], [0.236, 5.642, 17.657], [2.368, 3.92, 19.589], [10.282, 6.76, 23.122], [4.198, 8.927, 22.712], [6.498, 6.926, 17.416], [6.796, 0.367, 17.496], [4.656, 3.648, 23.556], [5.517, 0.008, 23.202], [8.044, 3.287, 22.54], [8.491, 10.246, 18.397], [2.623, 6.652, 20.106], [9.182, 5.474, 19.285], [2.625, 0.961, 19.512], [9.41, 1.792, 22.419], [8.332, 5.303, 14.342], [0.231, 0.343, 23.029], [5.306, 7.048, 19.139], [6.598, 3.569, 18.135], [6.853, 0.107, 21.576], [1.61, 7.191, 18.386], [10.22, 3.56, 18.75], [2.902, 7.341, 22.938], [1.712, 0.211, 21.508], [3.006, 8.705, 18.273], [1.318, 6.818, 21.73], [5.823, 8.762, 21.309], [0.324, 1.932, 20.903], [0.009, 5.004, 21.019], [0.86, 8.787, 21.845], [5.886, 0.132, 19.518], [1.336, 4.23, 18.124], [5.88, 6.446, 15.591], [4.0, 5.203, 15.64], [6.291, 6.343, 12.653], [7.721, 8.066, 14.731], [7.947, 2.109, 17.926], [2.791, 5.758, 17.664], [7.31, 7.073, 10.679], [5.973, 8.923, 17.527], [7.038, 6.555, 14.27], [9.836, 5.505, 13.294], [0.355, 5.645, 14.711], [1.338, 1.86, 15.538], [6.897, 9.552, 14.504], [9.842, 3.021, 15.494], [2.762, 10.266, 13.39], [0.473, 9.05, 12.306], [8.805, 1.529, 14.091]]}, "structure_after_r2SCAN": {"cell_angstrom": [10.5, 10.5, 29.0], "elements": "O O O Si O O Si Si O O O O O O Si O O Si Si O O O Si O O Si Si Si Si O O O Si Si O O O O O O O O O Si O Si O O O O O O Si Si Si O Si O Si O Si O O Si O Si Si O O O O O O O Hf Hf O O O Hf O O O Hf O Hf Hf O O O O Hf O Hf O O Hf O Hf O Hf O O Hf O Hf O O O O O O Hf O O O O Hf Hf Hf O O O O O Hf O Hf O O O Hf Hf Hf O O Hf O Hf O O O O O Al O Ca O O O O Ca O Al Al O Ca Al O O O Ca", "tags": "010101000100110001111001111100000010100001110011001100111000000011110011212111122111122221111111211112222122122221112211222111121211211221221121111111111111111111", "positions_angstrom": [[1.491, 1.993, 8.973], [1.859, 3.741, 10.615], [9.067, 2.102, 5.468], [4.148, 9.305, 13.201], [9.126, 8.83, 7.625], [3.918, 5.69, 11.552], [10.117, 4.784, 8.349], [3.852, 3.66, 6.636], [1.049, 8.034, 7.692], [5.816, 8.331, 9.797], [8.272, 7.332, 5.625], [5.706, 0.946, 8.194], [6.951, 2.378, 9.613], [0.155, 10.194, 9.173], [5.2, 6.271, 7.251], [8.322, 10.027, 5.43], [3.523, 3.583, 8.197], [0.696, 0.992, 9.962], [5.215, 5.078, 12.335], [10.269, 3.992, 12.396], [7.458, 10.159, 12.854], [2.605, 4.09, 5.724], [10.39, 8.672, 8.628], [1.648, 0.528, 11.183], [9.408, 6.788, 12.176], [5.728, 2.681, 10.663], [6.419, 0.073, 11.698], [0.24, 3.599, 10.936], [1.323, 4.971, 6.099], [8.034, 4.657, 5.821], [4.728, 7.453, 6.245], [4.507, 6.543, 8.698], [7.152, 0.854, 8.946], [3.943, 8.838, 6.541], [3.177, 8.006, 10.444], [4.949, 4.838, 6.547], [10.016, 4.692, 9.929], [9.481, 3.463, 7.645], [6.614, 1.457, 5.749], [8.233, 0.871, 7.727], [0.058, 4.29, 5.359], [7.252, 10.402, 10.25], [0.406, 0.717, 13.607], [4.338, 8.049, 9.313], [1.112, 4.947, 7.727], [1.286, 8.006, 6.079], [6.067, 1.65, 11.882], [4.142, 2.419, 10.282], [4.82, 10.1, 6.114], [6.773, 6.34, 7.512], [10.149, 2.076, 10.623], [10.103, 7.798, 9.97], [9.26, 3.594, 6.028], [5.319, 1.043, 6.604], [2.786, 2.937, 9.504], [3.535, 7.791, 13.018], [1.321, 10.354, 12.63], [9.29, 6.03, 7.71], [9.034, 8.709, 6.001], [0.013, 8.662, 5.351], [8.076, 6.075, 6.628], [2.578, 8.879, 5.691], [1.52, 6.485, 5.602], [8.101, 0.973, 6.104], [5.173, 9.366, 14.414], [3.024, 7.003, 11.695], [0.147, 7.592, 11.525], [1.437, 6.617, 11.697], [3.565, 8.89, 8.12], [4.25, 2.17, 6.208], [5.001, 9.79, 11.877], [5.953, 4.199, 11.155], [7.036, 5.096, 22.812], [7.661, 3.889, 19.72], [4.324, 5.333, 22.912], [4.851, 8.73, 19.252], [7.486, 0.17, 15.509], [5.108, 3.192, 19.373], [8.044, 4.795, 17.266], [4.44, 1.431, 22.952], [8.348, -0.018, 22.954], [0.51, 8.405, 17.574], [2.492, 3.073, 16.883], [9.556, 8.514, 19.121], [4.81, 4.319, 13.652], [7.105, 7.024, 22.126], [1.541, 3.289, 21.343], [5.402, 7.046, 23.345], [0.121, 3.214, 22.932], [0.22, 6.872, 19.72], [8.373, 6.983, 18.415], [9.655, 4.672, 15.865], [3.066, 0.515, 16.79], [1.765, 10.045, 17.952], [8.456, 1.046, 20.593], [0.404, 0.86, 17.318], [9.698, 8.804, 22.747], [3.488, 9.14, 20.802], [4.177, 5.081, 19.161], [5.416, 4.84, 17.486], [9.735, 1.314, 18.884], [8.164, 7.782, 23.519], [8.451, 5.906, 20.981], [9.314, 4.833, 22.506], [5.831, 1.68, 21.519], [3.686, 1.912, 18.086], [2.854, 1.84, 21.87], [5.034, 5.12, 21.097], [0.454, 9.992, 19.65], [2.469, 4.746, 22.349], [3.118, 10.223, 23.111], [8.623, 8.737, 21.037], [6.526, 3.602, 21.364], [5.547, 1.759, 17.233], [0.342, 5.391, 17.556], [2.476, 3.646, 19.447], [10.397, 6.493, 22.992], [4.313, 8.66, 22.582], [6.595, 6.674, 17.335], [6.909, 0.122, 17.405], [4.771, 3.381, 23.426], [5.632, -0.259, 23.072], [8.159, 3.02, 22.41], [8.613, 9.991, 18.264], [2.736, 6.375, 19.984], [9.292, 5.206, 19.18], [2.75, 0.694, 19.374], [9.525, 1.525, 22.289], [8.376, 5.174, 14.273], [0.346, 0.076, 22.899], [5.403, 6.783, 19.032], [6.703, 3.311, 18.008], [6.968, -0.16, 21.446], [1.721, 6.933, 18.272], [10.331, 3.301, 18.619], [3.017, 7.074, 22.808], [1.827, -0.056, 21.378], [3.116, 8.445, 18.163], [1.433, 6.551, 21.6], [5.938, 8.495, 21.179], [0.441, 1.668, 20.77], [0.115, 4.729, 20.883], [0.975, 8.52, 21.715], [5.974, -0.109, 19.403], [1.438, 3.966, 17.992], [5.942, 6.282, 15.508], [4.054, 5.032, 15.548], [6.338, 6.28, 12.574], [7.767, 7.937, 14.616], [8.053, 1.854, 17.843], [2.884, 5.498, 17.543], [7.358, 7.088, 10.645], [6.094, 8.674, 17.436], [7.091, 6.422, 14.193], [9.868, 5.45, 13.255], [0.402, 5.58, 14.652], [1.427, 1.634, 15.429], [6.934, 9.414, 14.414], [9.951, 2.867, 15.396], [2.775, 10.193, 13.369], [0.528, 8.974, 12.242], [8.834, 1.414, 14.026]]}, "run_times": ["melt and quench of 2 cells with the learned potential PET-MAD, 64 runs (162 atoms): 1,917 to 4,628 s each on 4 vCPUs (AMD EPYC, Intel Xeon).", "r²SCAN relaxation, 128 runs (162 atoms): 103 to 1,247 s each on 16 vCPUs (AMD EPYC, Intel Xeon).", "HSE06 single point, 4 runs (162 atoms): 404 to 486 s each on 16 vCPUs (AMD EPYC)."]}